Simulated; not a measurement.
{"formula": "Ni4GaP", "space_group": "Pmc2_1", "property": "orbital make-up of the electronic states", "method": {"name": "r²SCAN, with Löwdin's projections of the states", "program": "our DFT code", "known_error": "In our tests on 61 crystals, our DFT code and VASP agreed within 0.05 eV on a centre and 1 point on a share nine times in ten, but another choice of orbitals often changes a share by 10 to 60% of itself, and typically moves a centre by 0.1 eV, or by 0.3 for an early metal's d and 0.7 for a metal's p."}, "notes": ["Our DFT code projects the states on free atoms' orbitals, made orthogonal by Löwdin's method, and our own script averages over energy, so counts and shares are approximate.", "A shell's centre is the mean energy of the middle 80% of its filled states, over all its element's atoms, and its marks are the means around their 10% and 90% points. Its count includes its share of the bonds, so a formally empty shell has one too.", "Energies are from the Fermi level, and states are counted down to −12 eV, or −17 for Ga 4s, Ga 4p and P 3p. A shell may have gaps between its marks, so its centre is a mean and needn't be a level. Weight in a distant band can pull a mark far out, and the centre too.", "Densities of states are of both spins, and are converged to about 5%, except beside narrow peaks and in dips. Those at the Fermi level are averaged over about 0.1 eV, so beside a steep edge they take in its tail.", "The rest of the states lies in shells that aren't named, such as most elements' outer s, or in no orbital, as between the atoms. Most metals' empty p shells aren't projected on, so their neighbours' counts and shares take in part of that weight."], "values": {"filled_shells": {"Ni 3d": {"electrons_per_atom": 8.9, "centre_eV": -2.3, "lower_mark_eV": -4.3, "upper_mark_eV": -1.0}, "Ga 4s": {"electrons_per_atom": 1.3, "centre_eV": -7.73, "lower_mark_eV": -9.7, "upper_mark_eV": -3.8}, "Ga 4p": {"electrons_per_atom": 2.6, "centre_eV": -4.05, "lower_mark_eV": -7.7, "upper_mark_eV": -1.5}, "P 3p": {"electrons_per_atom": 3.8, "centre_eV": -5.92, "lower_mark_eV": -7.8, "upper_mark_eV": -2.5}}, "states_at_the_fermi_level_per_eV_per_atom": 0.29, "mean_states_per_eV_per_atom_in_ranges_from_the_fermi_level": {"−1.5 to 0 eV": 1.03, "−0.3 to 0 eV": 0.27, "0 to 0.3 eV": 0.26, "0 to 1.5 eV": 0.4}, "shares_at_the_fermi_level_percent": {"Ni 3d": 64, "P 3p": 14, "Ga 4p": 9, "Ga 4s": 3, "the rest": 10}, "states_at_the_fermi_level_per_eV_per_atom_of_its_element": {"Ni 3d": 0.28, "Ga 4s": 0.047, "Ga 4p": 0.17, "P 3p": 0.25}}, "structure": {"cell": {"a": 3.455, "b": 6.873, "c": 5.753}, "sites": [["Ni", "2a", 0, 0.0821, 0], ["Ni", "2a", 0, 0.2912, 0.3815], ["Ni", "2b", 0.5, 0.1687, 0.6602], ["Ni", "2b", 0.5, 0.4074, 0.08], ["Ga", "2a", 0, 0.3841, 0.7799], ["P", "2b", 0.5, 0.1234, 0.2767]], "relaxed_in": "r²SCAN", "starting_structure": "a calculated one, made by putting other elements into a structure from the Materials Project or the Crystallography Open Database and relaxing it with the learned potential PET-OMat"}, "ground_state": {"method": "r²SCAN", "program": "our DFT code", "energy_above_hull_meV_per_atom": 53, "magnetic_order": "none"}, "notes_on_the_results": {"notes": ["Within 1.5 eV of the Fermi level the density of states, per eV and atom and averaged over about 0.1 eV, is highest (2.33) at −1.20 eV. Within 1.5 eV of the Fermi level it is lowest (0.25) at −0.20 eV."]}, "run_times": {"this_property": ["Our DFT code, r²SCAN single point with density of states (12 atoms, 300 k-points, 2,280-point k-mesh for the density of states): 1.8 min on 16 vCPUs (AMD EPYC)."]}}